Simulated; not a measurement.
{"formula": "LaAgZn", "space_group": "C2/m", "property": "Bader charges", "method": {"name": "r²SCAN, with Bader's analysis of the density", "program": "our DFT code", "known_error": "In our tests on over 100 crystals, our DFT code's and VASP's mean charges of an element differed by 0.01 e in the median, and by about 0.3 e at most, in perchlorates, where our DFT code's match a calculation with all the electrons."}, "notes": ["A Bader charge is not an oxidation state: in a salt it's usually smaller, and in an alloy it also counts how the atoms share the space.", "Our own script averages the atoms' charges, and gives any maximum of the density on a bond between two like atoms of a non-metal or metalloid to those atoms.", "Electrons between the atoms, as in an electride, count as an atom's unless the density has a maximum there."], "caution": "The crystal's structure or ground state is in some doubt; see the notes after the results.", "structure": {"cell": {"a": 10.741, "b": 4.741, "c": 7.376, "beta": 131.88}, "sites": [["La", "4i", 0.0326, 0, 0.2863], ["Ag", "4i", 0.3262, 0, 0.28], ["Zn", "4i", 0.3391, 0, 0.8849]], "relaxed_in": "r²SCAN", "starting_structure": "a calculated one from the Alexandria database"}, "values": {"mean_charges_e": {"La": 1.38, "Ag": -0.9, "Zn": -0.48}, "mean_basin_volumes_Å3": {"La": 23.9, "Ag": 25.2, "Zn": 20.8}}, "ground_state": {"method": "r²SCAN", "program": "our DFT code", "energy_above_hull_meV_per_atom": 11, "magnetic_order": "none"}, "notes_on_the_results": {"notes": ["The remaining notes are on the crystal's structure and ground state.", "The crystal lies 11 meV per atom above another structure of this formula, one built by analogy with a form of CeAgGa, in space group Imm2."]}, "run_times": {"this_property": ["Our DFT code, r²SCAN single point with Bader charges (6 atoms, 672 k-points): 56 s on 4 vCPUs (Intel Xeon)."]}}